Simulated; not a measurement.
{"formula": "Y5Sc4", "space_group": "Fmmm", "property": "magnetic ground state among collinear orders", "method": {"name": "r²SCAN", "program": "dft", "known_error": "On metals with no moment on V to Ni or in an f shell in our tests, it told rightly whether a magnet has a net moment or is an antiferromagnet in 4 of 7, gave moments to 7 of 18 that have no magnetic order, and made weak magnets' moments several times too large. Its competing phases and elements may have used any of our builds. Put on one zero, their energies agreed within 0.13 meV per atom in nine of ten, but about one magnetic run in fifty ended in another state."}, "notes": ["The moments are spins alone, and a site's is that within a sphere whose radius is about 0.4 of its atom's shortest bond.", "A label such as Y1 counts that element's sites, in the structure's order.", "The polarisation is averaged over about 0.1 eV.", "r²SCAN can give a metal moments that are too large, or that the real one lacks, and can choose the wrong order."], "caution": "Some of these results are doubtful; see the notes after them.", "structure": {"cell": {"a": 5.053, "b": 13.967, "c": 15.19}, "sites": [["Y", "4a", 0, 0, 0], ["Y", "16m", 0, 0.1656, 0.1646], ["Sc", "8h", 0, 0.3279, 0], ["Sc", "8i", 0, 0, 0.3309]], "relaxed_in": "r²SCAN", "starting_structure": "a calculated one from the Alexandria database"}, "values": {"magnetic_order": "ferromagnetic", "kind_of_order_is_decided_in_this_method": true, "net_moment_μB_per_formula_unit": 1.86, "magnetisation_T": 0.081, "site_moments_μB": {"Y1": 0.49, "Y2": -0.08, "Sc1": -0.24, "Sc2": 0.75}, "spin_polarisation_at_fermi_level_percent": 34, "list_of_orders": [{"order": "parallel spins", "energy_meV_per_magnetic_atom": -37}, {"order": "spins opposed in all of the Y–Y pairs at 3.42 Å, half of the Sc–Sc pairs at 3.45 Å and half at 3.48 Å (0.3 μB on Sc)", "energy_meV_per_magnetic_atom": -15.6}, {"order": "spins opposed in half of the Y–Y pairs at 3.42 Å and none of the Sc–Sc pairs at 3.45 Å (0.4 μB on only half of the Sc)", "energy_meV_per_magnetic_atom": -10.5}, {"order": "parallel spins (0.3 μB on Sc)", "energy_meV_per_magnetic_atom": 0}]}, "ground_state": {"method": "r²SCAN", "program": "dft", "energy_above_hull_meV_per_atom": 95}, "notes_on_the_results": {"notes": ["By their coarse meshes of k-points, the list's energies can be several meV off.", "The crystal's relaxation began in space group I4/mmm with 9 atoms in the primitive cell, and didn't keep that symmetry.", "Another structure of this formula, one from Alexandria in space group P6_3/mcm, lies 16 meV per atom below the crystal.", "This is the lowest state found from 11 collinear starts. The list's distances and energies, per magnetic atom, are from rougher runs with fewer k-points, on the structure relaxed from parallel spins. With the two compared states relaxed and with the full k-points, the best other state (spins opposed in half of the Sc–Sc pairs at 3.45 Å and all at 3.48 Å) lies 53 meV per magnetic atom higher. The list leaves out further states, from +4.7 up. The atoms that count as magnetic here are 1/5 of the Y and half of the Sc.", "The best other state has relaxed into a structure that differs from the ground state's by a strain of up to 4.5% and shifts of up to 0.10 Å. A start with parallel spins that is relaxed from there reaches no clearly lower form."]}}